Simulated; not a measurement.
{"formula": "Ce2Ir3Si5", "space_group": "Ibam", "property": "magnetic ground state among collinear orders", "method": {"name": "r²SCAN", "program": "dft", "known_error": "On compounds of Ce, Yb and the actinides in our tests, it told rightly whether a magnet has a net moment or is an antiferromagnet in 29 of 41, and gave moments to 30 of 43 that have no magnetic order."}, "notes": ["The moments are spins alone, and a site's is that within a sphere whose radius is about 0.4 of its atom's shortest bond.", "The values with spin–orbit coupling rest on a further run, with no atom moved and the spins started along c. All the others leave it out. A small change in Ce's spin doesn't show that the coupling matters little.", "r²SCAN leaves the 4f electron of trivalent Ce at the Fermi level, which can make an insulator a metal. A partly filled 4f shell has several states in r²SCAN, and a calculation can end in one that is up to 0.1 eV per atom above the lowest.", "r²SCAN can give a metal moments that are too large, or that the real one lacks, and can choose the wrong order.", "The moment on Ce is the spin alone, without the orbital moment, which opposes the spin and is usually larger."], "caution": "Some of these results are doubtful; see the notes after them.", "values": {"magnetic_order": "antiferromagnetic", "kind_of_order_is_decided_in_this_method": true, "net_moment_μB_per_formula_unit": 0.0, "site_moments_μB": {"Ce": [0.65, -0.65]}, "with_spin_orbit": {"sizes_of_spin_moments_μB": {"Ce": 0.6}}, "without_it_on_the_same_k_points": {"sizes_of_spin_moments_μB": {"Ce": 0.65}}, "list_of_orders": [{"order": "the ground state's order (spins opposed in all of the Ce–Ce pairs at 4.06 Å, none at 4.21 Å and all at 5.47 Å)", "energy_meV_per_magnetic_atom": -14.6}, {"order": "spins opposed in all of the Ce–Ce pairs at 4.06 Å, all at 4.21 Å and none at 5.47 Å", "energy_meV_per_magnetic_atom": -10.9}, {"order": "spins opposed in none of the Ce–Ce pairs at 4.06 Å, all at 4.21 Å and all at 5.47 Å", "energy_meV_per_magnetic_atom": -10.0}, {"order": "spins opposed in all of the Ce–Ce pairs at 4.06 Å, all at 4.21 Å and all at 5.47 Å", "energy_meV_per_magnetic_atom": -9.7}, {"order": "parallel spins", "energy_meV_per_magnetic_atom": 0}]}, "structure": {"cell": {"a": 10.005, "b": 11.546, "c": 5.892}, "sites": [["Ce", "8j", 0.2304, 0.3698, 0], ["Ir", "4a", 0, 0, 0.25], ["Ir", "8j", 0.1146, 0.6391, 0], ["Si", "4b", 0.5, 0, 0.25], ["Si", "8g", 0, 0.2283, 0.25], ["Si", "8j", 0.1515, 0.1076, 0]], "relaxed_in": "r²SCAN", "starting_structure": "a calculated one from the Materials Project"}, "measured": ["Measurements find no magnetic order, down to 1.6 K, by susceptibility and heat capacity, on a polycrystal (Singh et al., Physical Review B, 2004)."], "ground_state": {"method": "r²SCAN", "program": "dft", "energy_above_hull_meV_per_atom": 0}, "notes_on_the_results": {"notes": ["By their coarse meshes of k-points, the list's energies can be several meV off.", "Spins are opposed in all of the Ce–Ce pairs at 4.06 Å and in none at 4.21 Å. The spins form (110) layers 1.5 to 2.1 Å apart, two up and two down.", "This is the lowest state found from 11 collinear starts. The list's distances and energies, per Ce, are from rougher runs with fewer k-points, on the structure relaxed from parallel spins. With the full k-points, and relaxed only where that promised a gain, this state lies 14.3 meV per Ce below parallel spins. Relaxing this order promised next to no gain, so its structure is the one to which the parallel start relaxed. The list leaves out further states, from −8.9 up."]}}